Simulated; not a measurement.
{"formula": "Ta4Mo3Cr", "space_group": "P4/mmm", "property": "electric field gradients and quadrupole couplings", "method": {"name": "r²SCAN", "program": "dft", "known_error": "In our tests on 74 crystals, none a known magnet or with a U, 83 quadrupole couplings lay typically 10% from the measured ones, but small ones can be far off, and in four salts with nearly degenerate d orbitals Fe's Mössbauer splittings were mostly 1.6 to 3 times too large."}, "notes": ["The gradients are for atoms at rest. Vzz is the tensor's principal value of largest size. A coupling is the size of eQVzz/h, for the isotope's tabulated quadrupole moment Q (Stone, IAEA, INDC(NDS)-0833, 2021). A site's number counts its element's sites in the structure's order.", "Spin–orbit coupling is left out, which can move the gradients at and beside Ta. In our tests it moved some heavy elements' by next to nothing, and Bi's in Bi₂Se₃ by over half.", "The gradients are those of the magnetic state, whose order, uneven filling of the orbitals or slight distortion can give a site a gradient or an asymmetry that the structure's symmetry forbids. Where it makes a site's atoms differ, the largest is given. An NQR line leaves out the hyperfine field of that order, which would split it.", "The remaining notes are on the crystal's structure and ground state.", "r²SCAN puts the magnetic metals Cr, Fe and Co too low in energy beside many of their compounds, so one that has been made can seem unstable, most of all where that element is among its competing phases.", "r²SCAN can give a metal moments that are too large, or that the real one lacks, and can choose the wrong order."], "caution": "The crystal's structure or ground state is in some doubt; see the notes after the results.", "values": {"sites": {"Ta1": {"Vzz_1e21_V_per_m2": 0.92, "asymmetry": 0.0, "isotope": "181Ta", "quadrupole_coupling_size_MHz": 70.6, "highest_NQR_line_MHz": 15.1}, "Ta2": {"Vzz_1e21_V_per_m2": null}, "Mo1": {"Vzz_1e21_V_per_m2": 0.51, "asymmetry": 0.0, "isotope": "95Mo", "quadrupole_coupling_size_MHz": 0.271, "highest_NQR_line_MHz": 0.081}, "Mo2": {"Vzz_1e21_V_per_m2": null}, "Cr": {"Vzz_1e21_V_per_m2": -1.21, "asymmetry": 0.0, "Vzz_axis": "along c", "isotope": "53Cr", "quadrupole_coupling_size_MHz": 4.37, "highest_NQR_line_MHz": 2.19}}}, "structure": {"cell": {"a": 3.191, "c": 12.742}, "sites": [["Ta", "2g", 0, 0, 0.127], ["Ta", "2g", 0, 0, 0.3799], ["Mo", "1c", 0.5, 0.5, 0], ["Mo", "2h", 0.5, 0.5, 0.2542], ["Cr", "1d", 0.5, 0.5, 0.5]], "relaxed_in": "r²SCAN", "starting_structure": "a calculated one from the Alexandria database"}, "ground_state": {"method": "r²SCAN", "program": "dft", "energy_above_hull_meV_per_atom": 49, "magnetic_order": "ferromagnetic", "kind_of_order_is_decided_in_this_method": false}, "notes_on_the_results": {"notes": ["In 10²¹ V/m², Vzz comes out as −0.27 (asymmetry 0.00) at Ta2 and +0.15 (asymmetry 0.00) at Mo2. That isn't given as a value, since it changes much with the k-points.", "By Löwdin's projections, Cr's d orbitals hold 5.22 electrons, and dxy + dx²−y² − (dxz + dyz)/2 − dz² is −0.03, with z along the axis of Vzz. These counts move charge from anions to cations, so they compare only between sites with like neighbours, and to about 0.03 electron. A positive imbalance makes Vzz more positive, but uneven p orbitals, which aren't counted, often outweigh it.", "At Ta1 and Mo1, a coarser mesh of k-points may change the gradient by up to a quarter, or by 0.04 × 10²¹ V/m² where it is small.", "The remaining notes are on the crystal's structure and ground state.", "The magnetic order is undecided, since the lowest states are too close to rank with confidence."]}, "run_times": {"this_property": ["r²SCAN single point with electric field gradients, 2 runs (8 atoms, spin-polarised): 38 s (1,452 k-points) and 96 s (3,240 k-points) on 16 vCPUs (AMD EPYC).", "r²SCAN single point (8 atoms, 1,024 k-points, spin-polarised): 42 s on 16 vCPUs (AMD EPYC).", "Together these used 47 vCPU-minutes."]}}